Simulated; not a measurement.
{"formula": "Ba2Eu2BiSbO", "space_group": "I4mm", "property": "Mössbauer parameters", "of": {"nucleus": "121Sb"}, "method": {"name": "r²SCAN+rVV10", "program": "dft", "known_error": "In our tests its isomer shifts missed 16 measured ones by 0.5 mm/s on average, and its quadrupole couplings missed 83 measured ones of various elements, three of them Sb's, by 10% in the median."}, "notes": ["The parameters are for atoms at rest. Velocities are for the γ ray of 37.13 keV. The coupling is eQVzz, for the ground level's tabulated quadrupole moment Q of −543 mb (Stone, IAEA, INDC(NDS)-0833, 2021).", "The hyperfine field rests on the calculated magnetic order, leaves out its orbital and dipolar parts, and isn't given as a value. At Sb in Pd₂MnSb it was 15% too large (Phys. Rev. C 13, OSTI 7362589).", "The isomer shift is against InSb, from the density at the nucleus by a straight line that is fitted to the measured shifts of 16 sites. In our tests that line put InSb itself at +0.47 mm/s, and not at zero. How well it ranks similar crystals hasn't been tested.", "Spin–orbit coupling is left out, which can move the gradients at and beside Eu, Bi and Sb. In our tests it moved some heavy elements' by next to nothing, and Bi's in Bi₂Se₃ by over half.", "The gradients are those of the magnetic state, whose order, uneven filling of the orbitals or slight distortion can give a site a gradient or an asymmetry that the structure's symmetry forbids.", "The remaining notes are on the crystal's structure and ground state.", "r²SCAN can make the volume of a compound of divalent Eu 5% too small."], "caution": "The crystal's structure or ground state is in some doubt; see the notes after the results.", "structure": {"cell": {"a": 5.007, "c": 17.887}, "sites": [["Ba", "2a", 0, 0, 0], ["Ba", "2a", 0, 0, 0.3342], ["Eu", "4b", 0, 0.5, 0.1642], ["Bi", "2a", 0, 0, 0.7962], ["Sb", "2a", 0, 0, 0.5365], ["O", "2a", 0, 0, 0.163]], "relaxed_in": "r²SCAN+rVV10", "starting_structure": "a calculated one from the Open Quantum Materials Database"}, "values": {"sites": {"Sb": {"isomer_shift_mm_per_s": 1.49, "quadrupole_coupling_mm_per_s": 0.18, "Vzz_1e21_V_per_m2": -0.41, "asymmetry": 0, "Vzz_axis": "along c (towards a neighbouring Ba)", "contact_hyperfine_field_T": null}}}, "ground_state": {"method": "r²SCAN+rVV10", "program": "dft", "energy_above_hull_meV_per_atom": 0, "magnetic_order": "ferromagnetic", "kind_of_order_is_decided_in_this_method": false}, "notes_on_the_results": {"notes": ["At Sb the calculation gives a contact hyperfine field of −10.8 T, counted as positive along the crystal's net spin moment.", "By Löwdin's projections, Sb's valence shell holds 1.47 s and 3.94 p electrons, of which the p orbital along the axis of Vzz holds 1.33 electrons, and the two across it 1.30 each on average. These counts move charge from anions to cations, so they compare only between sites with like neighbours, and to about 0.03 electron. In our tests an imbalance of under 0.2 electron followed the gradient poorly. In a few test crystals an s electron was worth about −19 mm/s of shift, and a p electron +1.", "The remaining notes are on the crystal's structure and ground state.", "The magnetic order is undecided, since the lowest states are too close to rank with confidence.", "r²SCAN puts europium's filled 4f states too high, which often closes a gap, and then makes its magnetic order unreliable. In that functional the crystal's electrons nearly fill whole bands, so the real one may well be a semiconductor.", "Spin–orbit coupling takes the ground state's density of states at the Fermi level from 0.08 to 0.69 per eV per atom. So large a change may come from a sharp peak, and is then unreliable.", "r²SCAN+rVV10 can choose the wrong magnetic order in a metal."]}, "run_times": {"this_property": ["r²SCAN+rVV10 single point with electric field gradients, 2 runs (7 atoms, spin-polarised): 2.1 min (972 k-points) and 2.4 min (1,728 k-points) on 16 vCPUs (Intel Xeon).", "r²SCAN+rVV10 single point (7 atoms, 392 k-points, spin-polarised): 63 s on 16 vCPUs (Intel Xeon).", "Together these used 90 vCPU-minutes."]}}